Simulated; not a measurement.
{"material": "amorphous La₇₈Ti₂₂ oxide", "family": "amorphous high-κ oxides", "design": {"base": "La", "second": "Ti", "second_percent": 22, "third": null, "third_percent": 0, "fourth": null, "fourth_percent": 0, "nitrogen": 0}, "nominal_atomic_percent": {"La": 29.89, "O": 61.69, "Ti": 8.43}, "method": "One cell of this glass, which learned potentials quenched from the melt and DFT then relaxed. One cell's values scatter about the glass's. Springs kept the hot anions from pairing. So fast a quench leaves more disorder than a real glass has, and the composition may really crystallise or unmix. VASP then calculated the cells in r²SCAN+rVV10 at one k-point, without spin. A cell counts as relaxed if no force is over 0.15 eV/Å. A learned potential proposes how the ions follow a strain or a field, and directions in which it slides are pinned. That can leave one cell's modulus a fifth too high. The moduli are Voigt's averages, an upper bound. Neighbours are counted within 1.32 times the cation's usual distance to its three nearest anions, and their means are over the cations. The mean bond length averages each kind of bond's median. The formation energy is from the elements' crystals and molecules, whose runs had their own cutoff and k-meshes, with no correction. The electrons' responses are plain r²SCAN's. The spectrum is of independent electrons on a finer mesh, with the empty bands raised by HSE06's shift. Tauc's line is fitted where α is 30,000 to 200,000 per cm, and no gap is given where it ends well below the cells' lowest transitions. The index is at 633 nm, from ε∞ in a finite field, with that spectrum's dispersion.", "check_against_measurements": {"summary": "Against measurements on dense films and bulk glasses of oxides and oxynitrides, this method's mean error, and its root-mean-square error in a change, were: density 1% low and 5% (45 cases); Young's modulus 18% low and 21% (29 cases); index 1% high and 3% (34 cases); dielectric constant κ 3% low and 37% (76 cases); Tauc gap 13% low and 23% (31 cases, and 1 with no value). Over amorphous materials of all sorts, they were 1% high and 2% for 50 bond lengths, and 1% high and 13% for 53 coordination numbers. No formation energy or thermal conductivity was compared.", "properties": {"density": {"bar": "met", "least_change_taken_as_resolved": "12%"}, "Young's modulus": {"bar": "missed, with an error in a change of 21% (23% among films), against a bar of 11% and 64% for predicting no change", "least_change_taken_as_resolved": "26%"}, "refractive index": {"bar": "missed, with an error in a change of 4.1% among films, against a bar of 3.5% and 19% for predicting no change", "least_change_taken_as_resolved": "7%"}, "dielectric constant κ": {"bar": "missed, with an error in a change of 37% (45% among films), against a bar of 15% and 90% for predicting no change", "least_change_taken_as_resolved": "57%"}, "Tauc gap": {"bar": "missed, with an error in a change of 23%, against a bar of 9% and 39% for predicting no change", "least_change_taken_as_resolved": "26%"}, "mean bond length": {"bar": "missed, with an error in a change of 2.7% among films, against a bar of 2% and 22% for predicting no change", "least_change_taken_as_resolved": "4%"}, "mean coordination number": {"bar": "missed, with an error in a change of 13% (15% among films), against a bar of 10% and 69% for predicting no change", "least_change_taken_as_resolved": "17%"}}}, "known_limit": "In the comparison with measurements, five of nine films with much La or Zr had a calculated κ of 1.6 to 1.8 times the measured one, though two of LaLuO₃ had a third too little. So a rise in κ that comes from adding either may not be real.", "atoms_in_the_cell": {"La": 30, "O": 61, "Ti": 8}, "density_g_per_cm3": 5.771, "youngs_modulus_gpa": 78.061, "mean_coordination": 6.184, "mean_bond_length_angstrom": 2.372, "formation_energy_ev_per_atom": -3.646, "static_dielectric_constant": 22.691, "refractive_index": 2.08, "tauc_gap_ev": 4.755, "bulk_modulus_gpa": 80.691, "shear_modulus_gpa": 29.154, "electronic_dielectric_constant": 4.179, "hse06_gap_between_levels_at_gamma_ev": 4.814, "failures": [], "structure_from_the_learned_potential": {"cubic_cell_side_angstrom": 11.65, "positions_angstrom": {"La": [[4.059, 9.187, 8.025], [5.061, 0.991, 9.637], [11.16, 4.974, 1.74], [4.108, 8.74, 4.354], [3.913, 3.109, 1.077], [5.603, 6.912, 1.415], [6.727, 6.939, 6.573], [9.053, 0.166, 10.483], [5.939, 3.715, 3.964], [10.525, 4.261, 5.268], [5.344, 0.547, 5.728], [6.434, 0.26, 1.647], [5.372, 5.861, 9.773], [11.206, 9.827, 0.948], [1.693, 6.805, 10.753], [10.856, 4.222, 9.888], [7.95, 3.461, 8.019], [10.523, 0.082, 4.453], [3.419, 9.641, 0.343], [9.15, 7.238, 10.258], [2.836, 0.166, 2.962], [7.392, 3.787, 0.178], [2.333, 3.203, 4.387], [0.033, 8.096, 4.26], [0.411, 1.886, 7.322], [6.594, 9.321, 10.503], [0.915, 1.415, 0.164], [0.443, 9.781, 8.927], [2.114, 5.982, 6.961], [7.944, 9.645, 3.994]], "O": [[3.694, 4.833, 2.877], [6.837, 7.521, 3.827], [8.602, 4.726, 10.064], [6.284, 2.774, 6.153], [4.319, 10.344, 10.032], [6.104, 4.974, 7.66], [5.755, 10.615, 3.91], [11.334, 11.408, 10.611], [9.934, 6.355, 3.371], [8.36, 11.044, 5.782], [8.518, 1.034, 8.301], [3.637, 10.469, 6.0], [4.02, 4.387, 5.725], [10.276, 3.541, 7.748], [6.09, 11.095, 7.758], [11.361, 6.512, 6.147], [3.664, 4.465, 8.583], [5.28, 4.838, 0.203], [4.242, 0.475, 1.117], [7.916, 5.089, 5.053], [6.103, 2.642, 1.937], [0.933, 4.85, 3.549], [8.558, 0.623, 3.095], [8.372, 1.638, 0.611], [1.421, 0.737, 5.091], [3.998, 7.429, 10.994], [7.039, 7.02, 11.209], [3.577, 7.62, 2.345], [9.164, 9.489, 11.46], [1.137, 8.98, 11.01], [1.983, 2.183, 2.204], [5.733, 9.345, 1.047], [4.503, 7.61, 6.269], [6.756, 11.592, 10.942], [1.219, 5.218, 9.046], [2.071, 4.424, 11.431], [4.345, 1.883, 4.056], [1.632, 10.972, 1.218], [0.918, 2.552, 9.527], [10.231, 9.582, 3.224], [6.014, 7.897, 8.605], [8.786, 6.271, 7.78], [8.912, 8.128, 5.733], [6.444, 2.899, 9.793], [10.93, 6.209, 11.284], [10.964, 0.607, 1.955], [3.322, 2.289, 10.565], [10.633, 8.063, 8.553], [9.802, 3.34, 2.972], [2.109, 7.966, 8.373], [7.328, 5.276, 2.305], [1.673, 11.279, 7.675], [1.01, 6.96, 1.943], [10.585, 2.01, 5.533], [4.158, 1.918, 7.468], [2.252, 6.996, 4.622], [0.047, 9.927, 5.978], [1.113, 3.801, 6.283], [10.754, 2.955, 0.385], [8.506, 9.989, 8.805], [1.94, 9.801, 4.115]], "Ti": [[2.369, 3.697, 9.775], [2.391, 6.254, 2.973], [7.926, 11.129, 7.574], [1.723, 10.762, 5.865], [9.974, 7.354, 7.021], [4.781, 3.614, 7.139], [9.578, 1.803, 1.985], [8.147, 6.162, 3.63]]}}, "structure_relaxed_by_dft": {"cubic_cell_side_angstrom": 11.672, "positions_angstrom": {"La": [[4.129, 9.127, 8.079], [5.05, 0.973, 9.687], [11.155, 4.986, 1.702], [4.125, 8.734, 4.369], [3.941, 3.122, 1.057], [5.606, 6.886, 1.442], [6.775, 6.89, 6.586], [9.039, 0.169, 10.528], [5.945, 3.697, 3.977], [10.545, 4.285, 5.285], [5.227, 0.551, 5.771], [6.393, 0.229, 1.7], [5.447, 5.853, 9.815], [11.219, 9.869, 0.95], [1.702, 6.835, 10.771], [10.87, 4.29, 9.788], [7.944, 3.404, 8.054], [10.556, 0.025, 4.532], [3.419, 9.672, 0.361], [9.155, 7.254, 10.254], [2.746, 0.196, 2.922], [7.488, 3.774, 0.224], [2.322, 3.245, 4.353], [0.031, 8.078, 4.227], [0.506, 1.918, 7.294], [6.615, 9.325, 10.599], [0.845, 1.488, 0.123], [0.467, 9.816, 8.954], [2.15, 6.014, 6.96], [7.955, 9.635, 4.024]], "O": [[3.71, 4.862, 2.855], [6.823, 7.495, 3.856], [8.57, 4.745, 10.058], [6.265, 2.728, 6.178], [4.31, 10.361, 10.061], [6.136, 4.935, 7.688], [5.766, 10.609, 4.006], [11.325, 11.461, 10.607], [9.923, 6.395, 3.346], [8.463, 10.985, 5.85], [8.586, 1.012, 8.324], [3.61, 10.406, 6.083], [4.054, 4.386, 5.71], [10.265, 3.523, 7.66], [6.087, 11.182, 7.76], [11.399, 6.553, 6.148], [3.693, 4.51, 8.589], [5.361, 4.826, 0.206], [4.233, 0.45, 1.103], [7.934, 5.068, 5.068], [6.126, 2.622, 1.94], [0.919, 4.876, 3.517], [8.517, 0.589, 3.223], [8.422, 1.59, 0.688], [1.483, 0.714, 5.1], [4.036, 7.451, 10.97], [7.085, 7.05, 11.297], [3.565, 7.643, 2.326], [9.178, 9.525, 11.502], [1.144, 9.012, 11.05], [1.961, 2.233, 2.154], [5.728, 9.366, 1.124], [4.548, 7.59, 6.292], [6.749, 11.596, 11.027], [1.252, 5.259, 9.053], [2.175, 4.497, 11.437], [4.324, 1.881, 4.022], [1.6, 11.043, 1.16], [0.928, 2.615, 9.515], [10.249, 9.603, 3.23], [6.122, 7.872, 8.639], [8.885, 6.267, 7.778], [8.89, 8.105, 5.74], [6.514, 2.81, 9.867], [10.944, 6.238, 11.264], [10.95, 0.643, 2.028], [3.312, 2.302, 10.58], [10.619, 8.154, 8.567], [9.719, 3.394, 2.921], [2.123, 8.005, 8.38], [7.315, 5.26, 2.329], [1.576, 11.365, 7.658], [0.993, 6.996, 1.933], [10.753, 2.037, 5.417], [4.098, 1.949, 7.499], [2.262, 7.0, 4.601], [0.065, 9.88, 5.971], [1.167, 3.87, 6.287], [10.794, 3.105, 0.215], [8.449, 10.015, 8.867], [1.957, 9.84, 4.092]], "Ti": [[2.397, 3.747, 9.787], [2.387, 6.271, 2.944], [7.93, 11.151, 7.605], [1.733, 10.743, 5.869], [10.017, 7.407, 7.025], [4.783, 3.621, 7.15], [9.5, 1.744, 2.143], [8.15, 6.15, 3.641]]}}, "run_times": ["melt and quench on the learned potential PET-MAD-S 1.6 (with VASP's single points, to correct its pressure), 6 runs (99 to 102 atoms): 6,264 to 10,330 s each on 4 vCPUs (AMD EPYC).", "r²SCAN+rVV10 relaxation in VASP, 6 runs (99 to 102 atoms): 1,203 to 5,625 s each on 16 vCPUs (AMD EPYC, Intel Xeon).", "r²SCAN response to a field in VASP, 4 runs (99 to 102 atoms): 4,053 to 7,219 s each on 16 vCPUs (AMD EPYC).", "r²SCAN+rVV10 force constants in VASP, 4 runs (99 to 102 atoms): 1,349 to 3,696 s each on 16 vCPUs (AMD EPYC, Intel Xeon).", "r²SCAN+rVV10 elastic constants in VASP, 6 runs (99 to 102 atoms): 2,446 to 6,605 s each on 16 vCPUs (AMD EPYC, Intel Xeon).", "HSE06 levels in VASP, 4 runs (99 to 102 atoms): 464 to 737 s each on 16 vCPUs (AMD EPYC, Intel Xeon).", "r²SCAN optical spectrum in VASP, 4 runs (99 to 102 atoms): 1,799 to 2,475 s each on 16 vCPUs (AMD EPYC)."]}